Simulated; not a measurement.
{"material": "Au(111) on Ga₂O₃(100) (β-gallia structure)", "family": "metal films on oxides and halides", "design": {"metal": "Au(111)", "substrate": "Ga2O3(100)"}, "interface": "Au(111) on Ga₂O₃(100) (β-gallia structure)", "metal_structure": "fcc", "model": "A clean film on a clean face, at 0 K. It is strained to a common cell with at least six of its atoms to a layer, and never to a smaller one or a multiple of that, even where the two lattices match, so it usually meets the face at many different sites. The work of adhesion is the work to part them, or twice the metal's surface energy if that is less. The contact angle follows from it by the Young–Dupré equation.", "method": "r²SCAN+rVV10 with PAW at 450 eV, in the DFT code. The learned potential PET-MAD searched for the face's reconstruction and the film's placing, and DFT relaxed the lowest that it found, with the ceramic's lower half held and the film's outer layers rigid. There is no dipole correction. Each material's crystal and surface energy, and an insulator's band edges, were calculated once beforehand, and aren't among this design's timed runs.", "check_against_measurements": {"summary": "The work of adhesion was compared with published wetting, mostly read at second hand (Harding 1970, Ogino 1973, Li 1992, Gladkikh 2015, and others). Nearly all is of liquid drops, whose works were divided by 0.78, the median ratio of the liquids' measured tensions to the calculated surface energies. On 46 pairs, changes were 0.73 J/m² off, against 0.84 for predicting none, but changes of substrate alone were no better than predicting none, and Fe, Co and Ni on silica came out about 1 J/m² too low. So the least change is supported only for a change of metal. A single contact angle, fitted to all pairs, does better, at 0.60. Pairs that reacted in the laboratory were left out, though some are allowed here, such as Ti on MgO. The angle was not scored, and the height and the barrier are unchecked. Three pairs that were found later, on Y₂O₃ and BaTiO₃, were missed by 0.4 to 0.6 J/m², and leave those figures nearly as they are. Only 16 of the listed crystals were compared, so the rest are unchecked, as are films of Sb, Bi and compounds.", "properties": {"work of adhesion": {"bar": "missed, with an error in a change of 0.73 J/m² where at most 0.45 was allowed, and 73% of signs right where 80% were needed", "least_change_taken_as_resolved": "0.8 J/m²"}}, "failed": {"a work of adhesion's change between two substrates": "an error in a change of 0.68 J/m², against a bar of 0.45 and 0.60 for predicting no change"}}, "work_of_adhesion_J_per_m2": 0.65, "work_to_part_J_per_m2": 0.65, "work_to_part_before_sides_relax_J_per_m2": 0.68, "work_to_part_by_PET_MAD_J_per_m2": 0.17, "contact_angle_degrees": 118, "metal_surface_energy_J_per_m2": 1.22, "ceramic_surface_energy_mean_of_both_faces_J_per_m2": 0.88, "first_layer_above_highest_ceramic_atom_angstrom": 2.69, "first_layer_to_nearest_ceramic_atom": {"Au–O": {"least_angstrom": 2.76, "mean_angstrom": 2.94}, "Au–Ga": {"least_angstrom": 2.94, "mean_angstrom": 3.4}}, "area_angstrom2": 87.8, "film_principal_strains": [0.0064, -0.0008], "angle_as_laid_between_film_shortest_in_plane_bond_and_face_shortest_repeat_degrees": 29.8, "k_mesh": [4, 2, 1], "electron_barrier_with_HSE06_edges_eV": 1.09, "ceramic_HSE06_gap_on_its_mesh_eV": 4.26, "barrier_range_over_the_middle_atoms_eV": 0.54, "barrier_definition": "The bulk's HSE06 conduction edge, lined up on the electrostatic potential at the slab's middle atoms, less the slab's r²SCAN+rVV10 Fermi level. The range is the span of those atoms' line-ups. That span is between single sites of a thin, relaxed slab, and isn't the mean's error. In 101 test designs the innermost atoms alone moved the mean by at most about 0.25 eV.", "bulk_HSE06_and_r2SCAN_edges_seconds_on_16_CPUs": 66, "structure_relaxed_by_PET_MAD": {"cell_angstrom": [[0.0, 5.794, 0.0], [-15.161, 0.0, 0.0], [0.0, 0.0, 31.169]], "elements": ["O", "O", "O", "O", "O", "O", "O", "O", "O", "O", "Ga", "Ga", "Ga", "Ga", "Ga", "Ga", "Ga", "Ga", "Ga", "Ga", "O", "O", "O", "O", "O", "O", "O", "O", "O", "O", "Ga", "Ga", "Ga", "Ga", "Ga", "Ga", "Ga", "Ga", "Ga", "Ga", "O", "O", "O", "O", "O", "O", "O", "O", "O", "O", "O", "O", "O", "O", "O", "O", "O", "O", "O", "O", "Ga", "Ga", "Ga", "Ga", "Ga", "Ga", "Ga", "Ga", "Ga", "Ga", "O", "O", "O", "O", "O", "O", "O", "O", "O", "O", "Ga", "Ga", "Ga", "Ga", "Ga", "Ga", "Ga", "Ga", "Ga", "Ga", "O", "O", "O", "O", "O", "O", "O", "O", "O", "O", "Au", "Au", "Au", "Au", "Au", "Au", "Au", "Au", "Au", "Au", "Au", "Au", "Au", "Au", "Au", "Au", "Au", "Au", "Au", "Au", "Au", "Au", "Au", "Au", "Au", "Au", "Au", "Au", "Au", "Au", "Au", "Au", "Au", "Au", "Au", "Au", "Au", "Au", "Au", "Au", "Au", "Au", "Au", "Au", "Au", "Au", "Au", "Au"], "positions_angstrom": [[-12.13, 5.622, 5.5], [-9.098, 5.622, 5.5], [-6.066, 5.622, 5.5], [-3.034, 5.622, 5.5], [-0.001, 5.622, 5.5], [-12.127, 3.113, 5.521], [-9.095, 3.113, 5.521], [-6.063, 3.113, 5.521], [-3.031, 3.113, 5.521], [-15.16, 3.113, 5.521], [-10.614, 4.37, 5.765], [-7.582, 4.37, 5.765], [-4.549, 4.37, 5.765], [-1.517, 4.37, 5.765], [-13.646, 4.37, 5.765], [-12.128, 1.465, 6.404], [-9.096, 1.465, 6.404], [-6.063, 1.465, 6.404], [-3.031, 1.465, 6.404], [-15.16, 1.465, 6.404], [-10.612, 1.456, 7.475], [-7.58, 1.456, 7.475], [-4.548, 1.456, 7.475], [-1.515, 1.456, 7.475], [-13.644, 1.456, 7.475], [-10.612, 4.403, 7.658], [-7.58, 4.403, 7.658], [-4.548, 4.403, 7.658], [-1.515, 4.403, 7.658], [-13.644, 4.403, 7.658], [-12.128, 4.366, 8.669], [-9.096, 4.366, 8.669], [-6.064, 4.366, 8.669], [-3.032, 4.366, 8.669], [-15.16, 4.366, 8.669], [-10.613, 1.556, 9.451], [-7.581, 1.556, 9.451], [-4.548, 1.556, 9.451], [-1.516, 1.556, 9.451], [-13.645, 1.556, 9.451], [-12.129, 2.764, 9.529], [-9.097, 2.764, 9.529], [-6.064, 2.764, 9.529], [-3.032, 2.764, 9.529], [0.0, 2.764, 9.529], [-12.129, 0.158, 9.618], [-9.097, 0.158, 9.618], [-6.064, 0.158, 9.618], [-3.032, 0.158, 9.618], [0.0, 0.158, 9.618], [-10.615, 1.334, 11.468], [-7.579, 1.334, 11.468], [-4.547, 1.334, 11.468], [-1.515, 1.334, 11.468], [-13.646, 1.334, 11.467], [-10.614, 4.547, 11.549], [-7.58, 4.547, 11.551], [-4.548, 4.547, 11.547], [-1.516, 4.55, 11.548], [-13.646, 4.548, 11.544], [-12.129, 5.75, 11.638], [-9.097, 5.749, 11.639], [-6.065, 5.75, 11.64], [-3.034, 5.751, 11.638], [-0.0, 5.751, 11.637], [-10.612, 2.934, 12.394], [-7.577, 2.934, 12.398], [-4.549, 2.936, 12.393], [-1.515, 2.936, 12.388], [-13.643, 2.936, 12.388], [-12.131, 2.906, 13.43], [-9.097, 2.9, 13.43], [-6.06, 2.907, 13.436], [-3.029, 2.903, 13.427], [-15.16, 2.905, 13.426], [-12.133, 0.052, 13.616], [-9.098, 0.052, 13.612], [-6.06, 0.054, 13.616], [-3.031, 0.051, 13.617], [0.001, 0.051, 13.617], [-10.613, 0.036, 14.658], [-7.58, 0.039, 14.656], [-4.548, 0.04, 14.665], [-1.515, 0.036, 14.66], [-13.645, 0.039, 14.665], [-12.128, 2.929, 15.328], [-9.097, 2.923, 15.329], [-6.065, 2.933, 15.338], [-3.032, 2.927, 15.321], [-0.001, 2.927, 15.319], [-10.614, 4.19, 15.557], [-7.585, 4.194, 15.558], [-4.54, 4.196, 15.569], [-1.516, 4.187, 15.562], [-13.651, 4.196, 15.573], [-10.617, 1.663, 15.582], [-7.577, 1.666, 15.58], [-4.543, 1.671, 15.589], [-1.512, 1.663, 15.589], [-13.647, 1.671, 15.591], [-3.886, 4.99, 18.467], [-3.872, 7.884, 18.472], [-6.409, 6.439, 18.474], [-8.929, 5.001, 18.474], [-6.401, 9.334, 18.458], [-8.932, 7.902, 18.469], [-11.447, 6.445, 18.47], [-13.973, 4.991, 18.452], [-11.46, 9.343, 18.47], [-13.98, 7.88, 18.468], [-1.35, 6.453, 18.459], [-1.342, 9.361, 18.477], [-2.195, 4.995, 20.891], [-2.193, 7.891, 20.891], [-4.721, 6.435, 20.897], [-7.244, 4.987, 20.899], [-4.721, 9.332, 20.896], [-7.246, 7.888, 20.901], [-9.77, 6.439, 20.9], [-12.299, 4.992, 20.892], [-9.772, 9.335, 20.902], [-12.299, 7.889, 20.898], [-14.827, 6.433, 20.883], [-14.824, 9.332, 20.889], [-0.508, 4.983, 23.302], [-0.508, 7.88, 23.302], [-3.035, 6.431, 23.302], [-5.562, 4.983, 23.302], [-3.035, 9.328, 23.302], [-5.562, 7.88, 23.302], [-8.089, 6.431, 23.302], [-10.616, 4.983, 23.302], [-8.089, 9.328, 23.302], [-10.616, 7.88, 23.302], [-13.143, 6.431, 23.302], [-13.143, 9.328, 23.302], [-3.878, 4.983, 25.669], [-3.878, 7.88, 25.669], [-6.404, 6.431, 25.669], [-8.931, 4.983, 25.669], [-6.404, 9.328, 25.669], [-8.931, 7.88, 25.669], [-11.458, 6.431, 25.669], [-13.985, 4.983, 25.669], [-11.458, 9.328, 25.669], [-13.985, 7.88, 25.669], [-1.351, 6.431, 25.669], [-1.351, 9.328, 25.669]]}, "structure_relaxed_by_DFT": {"cell_angstrom": [[0.0, 5.794, 0.0], [-15.161, 0.0, 0.0], [0.0, 0.0, 31.169]], "elements": ["O", "O", "O", "O", "O", "O", "O", "O", "O", "O", "Ga", "Ga", "Ga", "Ga", "Ga", "Ga", "Ga", "Ga", "Ga", "Ga", "O", "O", "O", "O", "O", "O", "O", "O", "O", "O", "Ga", "Ga", "Ga", "Ga", "Ga", "Ga", "Ga", "Ga", "Ga", "Ga", "O", "O", "O", "O", "O", "O", "O", "O", "O", "O", "O", "O", "O", "O", "O", "O", "O", "O", "O", "O", "Ga", "Ga", "Ga", "Ga", "Ga", "Ga", "Ga", "Ga", "Ga", "Ga", "O", "O", "O", "O", "O", "O", "O", "O", "O", "O", "Ga", "Ga", "Ga", "Ga", "Ga", "Ga", "Ga", "Ga", "Ga", "Ga", "O", "O", "O", "O", "O", "O", "O", "O", "O", "O", "Au", "Au", "Au", "Au", "Au", "Au", "Au", "Au", "Au", "Au", "Au", "Au", "Au", "Au", "Au", "Au", "Au", "Au", "Au", "Au", "Au", "Au", "Au", "Au", "Au", "Au", "Au", "Au", "Au", "Au", "Au", "Au", "Au", "Au", "Au", "Au", "Au", "Au", "Au", "Au", "Au", "Au", "Au", "Au", "Au", "Au", "Au", "Au"], "positions_angstrom": [[-12.13, 5.622, 5.5], [-9.098, 5.622, 5.5], [-6.066, 5.622, 5.5], [-3.034, 5.622, 5.5], [-0.001, 5.622, 5.5], [-12.127, 3.113, 5.521], [-9.095, 3.113, 5.521], [-6.063, 3.113, 5.521], [-3.031, 3.113, 5.521], [-15.16, 3.113, 5.521], [-10.614, 4.37, 5.765], [-7.582, 4.37, 5.765], [-4.549, 4.37, 5.765], [-1.517, 4.37, 5.765], [-13.646, 4.37, 5.765], [-12.128, 1.465, 6.404], [-9.096, 1.465, 6.404], [-6.063, 1.465, 6.404], [-3.031, 1.465, 6.404], [-15.16, 1.465, 6.404], [-10.612, 1.456, 7.475], [-7.58, 1.456, 7.475], [-4.548, 1.456, 7.475], [-1.515, 1.456, 7.475], [-13.644, 1.456, 7.475], [-10.612, 4.403, 7.658], [-7.58, 4.403, 7.658], [-4.548, 4.403, 7.658], [-1.515, 4.403, 7.658], [-13.644, 4.403, 7.658], [-12.128, 4.366, 8.669], [-9.096, 4.366, 8.669], [-6.064, 4.366, 8.669], [-3.032, 4.366, 8.669], [-15.16, 4.366, 8.669], [-10.613, 1.556, 9.451], [-7.581, 1.556, 9.451], [-4.548, 1.556, 9.451], [-1.516, 1.556, 9.451], [-13.645, 1.556, 9.451], [-12.129, 2.764, 9.529], [-9.097, 2.764, 9.529], [-6.064, 2.764, 9.529], [-3.032, 2.764, 9.529], [0.0, 2.764, 9.529], [-12.129, 0.158, 9.618], [-9.097, 0.158, 9.618], [-6.064, 0.158, 9.618], [-3.032, 0.158, 9.618], [0.0, 0.158, 9.618], [-10.615, 1.332, 11.448], [-7.579, 1.332, 11.45], [-4.55, 1.332, 11.447], [-1.516, 1.33, 11.443], [-13.645, 1.331, 11.445], [-10.614, 4.535, 11.521], [-7.581, 4.534, 11.522], [-4.55, 4.537, 11.515], [-1.517, 4.541, 11.512], [-13.646, 4.539, 11.512], [-12.128, 5.741, 11.624], [-9.097, 5.739, 11.625], [-6.067, 5.74, 11.625], [-3.035, 5.741, 11.622], [0.001, 5.742, 11.622], [-10.614, 2.931, 12.394], [-7.579, 2.931, 12.398], [-4.554, 2.933, 12.384], [-1.517, 2.934, 12.37], [-13.642, 2.934, 12.378], [-12.136, 2.907, 13.414], [-9.098, 2.898, 13.416], [-6.06, 2.908, 13.422], [-3.03, 2.903, 13.398], [-15.163, 2.905, 13.396], [-12.136, 0.05, 13.567], [-9.1, 0.049, 13.564], [-6.062, 0.05, 13.568], [-3.033, 0.05, 13.564], [-0.002, 0.051, 13.564], [-10.616, 0.034, 14.614], [-7.583, 0.036, 14.616], [-4.548, 0.042, 14.619], [-1.518, 0.035, 14.613], [-13.649, 0.042, 14.619], [-12.129, 2.935, 15.324], [-9.099, 2.918, 15.327], [-6.067, 2.936, 15.336], [-3.031, 2.926, 15.297], [-0.004, 2.928, 15.293], [-10.612, 4.191, 15.49], [-7.59, 4.195, 15.492], [-4.53, 4.204, 15.508], [-1.516, 4.185, 15.49], [-13.662, 4.205, 15.511], [-10.628, 1.656, 15.516], [-7.574, 1.659, 15.516], [-4.54, 1.671, 15.52], [-1.514, 1.657, 15.523], [-13.655, 1.674, 15.52], [-3.943, 4.979, 18.215], [-3.922, 7.872, 18.218], [-6.474, 6.423, 18.227], [-8.991, 4.991, 18.222], [-6.446, 9.311, 18.197], [-8.993, 7.907, 18.198], [-11.507, 6.426, 18.222], [-14.035, 4.976, 18.21], [-11.534, 9.318, 18.201], [-14.048, 7.862, 18.22], [-1.408, 6.438, 18.217], [-1.401, 9.346, 18.233], [-2.22, 4.992, 20.585], [-2.218, 7.888, 20.587], [-4.744, 6.428, 20.582], [-7.266, 4.978, 20.584], [-4.745, 9.323, 20.586], [-7.271, 7.883, 20.589], [-9.785, 6.435, 20.584], [-12.315, 4.984, 20.584], [-9.796, 9.329, 20.588], [-12.319, 7.881, 20.589], [-14.845, 6.42, 20.582], [-14.846, 9.32, 20.586], [-0.468, 4.983, 22.932], [-0.468, 7.88, 22.932], [-2.995, 6.432, 22.932], [-5.522, 4.983, 22.932], [-2.995, 9.329, 22.932], [-5.522, 7.88, 22.932], [-8.049, 6.432, 22.932], [-10.576, 4.983, 22.932], [-8.049, 9.329, 22.932], [-10.576, 7.88, 22.932], [-13.103, 6.432, 22.932], [-13.103, 9.329, 22.932], [-3.837, 4.983, 25.3], [-3.837, 7.88, 25.3], [-6.364, 6.432, 25.3], [-8.891, 4.983, 25.3], [-6.364, 9.329, 25.3], [-8.891, 7.88, 25.3], [-11.418, 6.432, 25.3], [-13.945, 4.983, 25.3], [-11.418, 9.329, 25.3], [-13.945, 7.88, 25.3], [-1.31, 6.432, 25.3], [-1.31, 9.329, 25.3]]}, "run_times": ["search of a film's placings with PET-MAD (148 atoms): 64 s on 16 vCPUs (AMD EPYC).", "r²SCAN+rVV10 relaxation of a slab, 5 runs (48 to 148 atoms): 61 to 591 s each on 16 vCPUs (AMD EPYC, Intel Xeon).", "r²SCAN+rVV10 levels of a slab (148 atoms): 162 s on 16 vCPUs (Intel Xeon)."]}